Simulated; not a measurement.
{"formula": "Y6SnS4", "space_group": "Cmcm", "property": "Bader charges", "method": {"name": "r²SCAN, with Bader's analysis of an all-electron density by linearised augmented plane waves (LAPW), on the structure that was relaxed by PAW", "program": "The DFT code, after a first analysis in the DFT code", "known_error": "LAPW is used since a first analysis by PAW showed a very flat density between the atoms. There a small change of the density can create, remove or multiply the electrons outside the atoms, and the DFT code warns that even a small error or strain can change an atom's charge by over 1 e. We give no figure for LAPW's own error, and these values are for one functional, one volume and one k-mesh, and for its default basis. A larger basis can still change or remove a faint maximum."}, "notes": ["Sites are numbered by element in the order of the structure's list, and are given only where an element's atoms differ by 0.05 e or more.", "A Bader charge is not an oxidation state: in a salt it's usually smaller, and in an alloy it also counts how the atoms share the space.", "Our own script averages the atoms' charges, and gives any maximum of the density on a bond between two like atoms of a non-metal or metalloid to those atoms.", "Electrons between the atoms, as in an electride, count as an atom's unless the density has a maximum there.", "The values leave out spin–orbit coupling."], "values": {"mean_charges_e": {"Y": 1.53, "Sn": -2.26, "S": -1.74}, "charges_of_unlike_sites_e": {"Y1": 1.73, "Y2": 1.4, "Y3": 1.68, "Y4": 1.36}, "mean_basin_volumes_Å3": {"Y": 17.7, "Sn": 43.9, "S": 27.3}}, "structure": {"cell": {"a": 4.033, "b": 12.927, "c": 19.87}, "sites": [["Y", "4a", 0, 0, 0], ["Y", "4c", 0, 0.1604, 0.25], ["Y", "8f", 0, 0.2691, 0.5847], ["Y", "8f", 0, 0.4601, 0.1603], ["Sn", "4c", 0, 0.8371, 0.25], ["S", "8f", 0, 0.0953, 0.1218], ["S", "8f", 0, 0.363, 0.0395]], "relaxed_in": "r²SCAN", "starting_structure": "a calculated one from the Alexandria database"}, "ground_state": {"method": "r²SCAN", "program": "dft", "energy_above_hull_meV_per_atom": 11, "magnetic_order": "none"}, "notes_on_the_results": {"notes": ["LAPW finds no maxima of the density that belong to no atom, but a small change of the density could create some.", "A run by PAW on the same build, with a cutoff of 700 eV, has no electrons outside the atoms, and the same charges within 0.01 e."]}, "run_times": {"this_property": ["r²SCAN single point with Bader charges (22 atoms, 192 k-points): 26 s on 16 vCPUs (AMD EPYC).", "r²SCAN all-electron LAPW single point with Bader charges (22 atoms, 192 k-points): 9.8 min on 4 vCPUs (Intel Xeon).", "r²SCAN single point with Bader charges (22 atoms, 192 k-points, 700 eV cutoff): 2.2 min on 4 vCPUs (Intel Xeon).", "Together these used 55 vCPU-minutes."]}}